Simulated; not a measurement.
{"formula": "C20H24", "space_group": "R-3", "property": "relaxed structure and formation energy", "method": {"name": "r²SCAN+rVV10", "program": "dft", "known_error": "On molecular and organic crystals with hydrogen in our tests, none with a Hubbard U, it put 14 formation energies 0.1 eV per atom below their measured enthalpies, and made volumes 5% too small, on average. Its competing phases and elements may have used any of our builds. Put on one zero, their energies agreed within 0.13 meV per atom in nine of ten, but about one magnetic run in fifty ended in another state."}, "notes": ["The hull is built from a list of measured and predicted phases of these elements, in the same method. Most of those were relaxed by a learned potential and then loosely by DFT, which in a few left the potential's cell as it was.", "The formation energy leaves out zero-point energy, which matters with so much hydrogen.", "The cohesive energy is relative to free atoms, and not to free molecules.", "An organic compound can lie far above the hull and still keep, since its bonds change only over high barriers.", "The groups are judged by their atoms' distances, and leave out bonds to metals.", "A label such as C1 counts that element's sites, in the structure's order.", "The formation energy is relative to graphite and H₂ molecules.", "Our list of phases has no other structure of this formula, so none was compared.", "In a crystal of molecules, the gap in r²SCAN+rVV10 was typically 35 to 45% narrower than by G₀W₀ in our tests."], "values": {"formation_energy_eV_per_atom": -0.06, "energy_above_hull_meV_per_atom": 116, "cohesive_energy_eV_per_atom": 4.84, "band_gap_eV": 4.62, "gap_is_direct": false, "least_direct_gap_eV": 4.64, "density_g_per_cm3": 1.14, "volume_Å3_per_atom": 8.72, "magnetic_order": "none", "covalent_groups_of_non_metals_per_formula_unit": {"C2H6": 1, "C6H6": 3}, "dimensions_of_bonding": 0, "is_polar": false, "nearest_neighbours_Å": {"C–H": 1.08}, "neighbours": {"C1": "3 H at 1.09 Å and 1 C at 1.52 Å", "C2, C3 and C4": "1 H at 1.08 to 1.09 Å and 2 C at 1.39 Å (C–C–C 120°)", "H1, H2, H3 and H4": "1 C at 1.08 to 1.09 Å"}, "lowest_mixture_of_other_formulas": [{"formula": "CH4", "space_group": "I-43m", "share_of_atoms": 0.682, "formation_energy_eV_per_atom": -0.258, "structure_is_from": "the Materials Project"}, {"formula": "C", "share_of_atoms": 0.318}], "energy_above_that_mixture_meV_per_atom": 116}, "measured": ["Measured at 90 K: a = 15.979 Å and c = 5.582 Å (Solovyov, Acta crystallographica Section B, Structural science, crystal engineering and materials, 2016; COD 2311694). The relaxed volume is 6.7% smaller. In the measured cell, the relaxed fractional coordinates put every atom but H within 0.05 Å of its measured place, and every H within 0.23 Å. A measured place of H is often rough, above all where it was found with X-rays, which hardly see H and put it too near the atom that it is bonded to.", "Measured: volume 9.35 Å³/atom (90 K, diffraction)."], "structure": {"cell": {"a": 15.611, "c": 5.456}, "sites": [["C", "6c", 0, 0, 0.1393], ["C", "18f", 0.0034, 0.4518, 0.289], ["C", "18f", 0.0728, 0.5979, 0.5426], ["C", "18f", 0.076, 0.5495, 0.3315], ["H", "18f", 0.0058, 0.414, 0.1248], ["H", "18f", -0.0074, 0.7885, 0.9104], ["H", "18f", 0.0245, 0.9505, 0.2114], ["H", "18f", 0.0785, 0.8801, 0.5321]], "relaxed_in": "r²SCAN+rVV10", "before_relaxation": {"source": "a measured one from the Crystallography Open Database", "space_group": "R-3", "cell": {"a": 15.979, "c": 5.582}, "sites": [["C", "6c", 0, 0, 0.1363], ["C", "18f", 0.0035, 0.4526, 0.2954], ["C", "18f", 0.0695, 0.5961, 0.54], ["C", "18f", 0.0742, 0.5482, 0.3349], ["H", "18f", 0.0053, 0.42, 0.1547], ["H", "18f", 0.0056, 0.7903, 0.9038], ["H", "18f", 0.0286, 0.9655, 0.199], ["H", "18f", 0.086, 0.8776, 0.5553]]}}, "notes_on_the_results": {"notes": ["DFT reaches this structure both by itself and after a learned potential has taken the relaxation's first steps. No distortion of lower symmetry was looked for, except any that an order of spins or orbitals brings, so the crystal may be unstable against one.", "Its volume ends 7% smaller than in the measured structure from which it began. The calculation leaves out thermal and zero-point expansion.", "The strongest bonds, judged by their lengths, form separate C₆H₆ and C₂H₆ groups, and the shortest contact between those is H–H at 2.43 Å. Between atoms other than H it is C–C at 3.52 Å.", "No moments survive from a start with parallel spins.", "The band gap is indirect, from the zone-boundary point k = (0.5, 0, 0.5) to Γ. The least direct gap lies at the zone-boundary point k = (0, 1, 0.5). Here k is in the reciprocal axes of the conventional cell."]}, "run_times": {"relaxation_and_ground_state": ["The learned potential PET-MAD, first guess at the structure, which DFT may not use (44 atoms): 28 s on 4 vCPUs (AMD EPYC).", "r²SCAN+rVV10 single point, 2 runs (44 atoms, 28 k-points, spin-polarised): 14 s each on 16 vCPUs (Intel Xeon).", "r²SCAN+rVV10 relaxation, 5 runs (44 atoms): from 6 s (28 k-points, 2 steps) to 15 s (16 k-points, 7 steps) on 16 vCPUs (Intel Xeon), summing to 57 s.", "r²SCAN+rVV10 single point with band energies, 2 runs (44 atoms, 28 k-points): 6 s (bands at 33 k-points) and 6 s (bands at 15 k-points) on 16 vCPUs (Intel Xeon).", "Together these used 28 vCPU-minutes."]}}